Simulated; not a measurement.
{"formula": "Bi2ZnPtO6", "space_group": "P2_1/c", "property": "band gap", "method": {"name": "HSE06, without phonons or spin–orbit coupling, but for the values that name the coupling", "program": "dft", "known_error": "We have no test on such crystals, and in our tests on nine compounds of Pd, Pt or Ir without moments, none an oxide, fluoride or chloride, HSE06 missed the measured gap by 0.3 eV on average, either way."}, "notes": ["The change that spin–orbit coupling makes to the gap is from HSE06 made self-consistent with it.", "Coordinates of k are in the reciprocal axes of the conventional cell."], "values": {"band_gap_eV": 2.41, "gap_type": "indirect", "valence_top_at": "zone-boundary point k = (0.5, 0, 0)", "conduction_bottom_at": "Γ", "least_direct_gap_eV": 2.45, "least_direct_gap_at": "Γ", "band_gap_with_spin_orbit_eV": 2.36, "least_direct_gap_with_spin_orbit_eV": 2.4}, "structure": {"cell": {"a": 5.551, "b": 5.816, "c": 9.491, "beta": 124.14}, "sites": [["Bi", "4e", 0.2349, 0.0669, 0.7291], ["Zn", "2a", 0, 0, 0], ["Pt", "2d", 0.5, 0, 0.5], ["O", "4e", 0.1594, 0.0431, 0.256], ["O", "4e", 0.2048, 0.6762, 0.021], ["O", "4e", 0.3509, 0.2274, 0.0657]], "relaxed_in": "r²SCAN", "starting_structure": "a calculated one from the Alexandria database"}, "ground_state": {"method": "r²SCAN", "program": "dft", "energy_above_hull_meV_per_atom": 44, "band_gap_eV": 1.51, "band_gap_with_spin_orbit_eV": 1.44, "magnetic_order": "none"}, "run_times": {"this_property": ["HSE06 single point with band energies, 2 runs (20 atoms): 20 s (18 k-points, bands at 3 k-points) and 26 s (36 k-points, bands at 8 k-points) on 16 vCPUs (AMD EPYC).", "HSE06+SOC single point with band energies (20 atoms, 18 k-points, bands at 3 k-points): 88 s on 32 vCPUs (AMD EPYC).", "Together these used 59 vCPU-minutes."]}}